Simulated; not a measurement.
{"formula": "Zr4MnFe3", "space_group": "P4/mmm", "property": "magnetic moments under pressure", "method": {"name": "r²SCAN, from cells of slightly less and more volume with the shape and atoms relaxed, at 0 K", "program": "dft", "known_error": "In our tests of r²SCAN on three strongly magnetic metals, the net moment's fall with pressure was within 12% of the measured one in two of them, but three times too small in YFe₂, and in 29 crystals whose d ln m/d ln V was 1 or more, another meta-GGA found no magnetic order in half, and typically differed by a factor of two in the rest."}, "notes": ["The remaining notes are on the crystal's structure and ground state.", "r²SCAN puts the magnetic metals Cr, Fe and Co too low in energy beside many of their compounds, so one that has been made can seem unstable, most of all where that element is among its competing phases.", "r²SCAN can give a metal moments that are too large, or that the real one lacks, and can choose the wrong order."], "values": {"log_moment_slope_with_log_volume": 2.31, "hydrostatic_bulk_modulus_GPa": 90.6}, "structure": {"cell": {"a": 3.231, "c": 13.125}, "sites": [["Zr", "2g", 0, 0, 0.1371], ["Zr", "2g", 0, 0, 0.3785], ["Mn", "1c", 0.5, 0.5, 0], ["Fe", "1d", 0.5, 0.5, 0.5], ["Fe", "2h", 0.5, 0.5, 0.2527]], "relaxed_in": "r²SCAN", "starting_structure": "a guess, made by putting other elements into a known structure and scaling its cell"}, "ground_state": {"method": "r²SCAN", "program": "dft", "energy_above_hull_meV_per_atom": 120, "magnetic_order": "ferrimagnetic"}, "notes_on_the_results": {"notes": ["With 2% less and more volume (steps of 0.02 in ln V), and the shape and atoms relaxed, in the same magnetic order, the pressure changes by +1.94 and −1.69 GPa, which is a bulk modulus of 90.6 GPa. Each 1% of volume changes a by 0.35% and c by 0.30%.", "The integral of the spin density's size, which is 1.67 μB per atom, changes by −4.69% when squeezed and by +4.55% when stretched, so d ln m/d ln V is 2.31. The net moment changes by −0.252 and +0.317 μB per formula unit."]}, "run_times": {"this_property": ["r²SCAN relaxation in a fixed cell, 7 runs (8 atoms, 676 k-points, spin-polarised): from 18 s (3 steps) to 54 s (2 steps) on 16 vCPUs, summing to 3.5 min."]}}